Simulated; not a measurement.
{"fragment": "C2H6", "formula": "C2H6", "face": "δ-Ni₂Si(100)", "about": "Part of a network of reactions for the thermal atomic layer deposition of Ni2Si on itself. The slab was cut from the crystal at rev-vdW-DF2's lattice (a = 5.016, b = 3.715, c = 7.040 Å), and is 6.9 Å thick, with its lowest 44% of atoms held and Ni outermost. In rev-vdW-DF2 it had the lowest surface energy, by only 1 to 3%, of 57 endings of 9 low-index faces that aren't polar, each in its smallest cell, at chemical potentials midway between those of the film's equilibria with its two neighbouring solids. In rev-vdW-DF2's tests of this slab with Cl, CO and an adatom, a finer k-mesh than the energies' moved an energy of adsorption by up to 0.007 eV (0.5%), a wider cell (where the site was the same) by 0.009 eV (0.7%), and more held layers by 0.07 eV (5.0%), where the percentages are of those energies' mean size. The film is taken to be this form of the crystal, though it may grow in another, or be amorphous.", "method": "Plane-wave PAW DFT. rev-vdW-DF2 made the structures and vibrations, from starts that learned potentials proposed, and r²SCAN+rVV10, optB88-vdW and RPBE are single points on those structures. optB88-vdW is close kin to rev-vdW-DF2, so their agreement shows little, and RPBE has no dispersion, so it binds large fragments too weakly. A star marks what is adsorbed. Each fragment is alone in its cell on a clean face, where a film that grows is crowded and rough. Energies are electronic, with no zero-point energy unless they say so. The slab is Ni48Si24, with its lowest 32 atoms held, in a cell of 1.05 nm² by 25 Å, with a dipole correction. Its k-mesh is 2×2 shifted for structures and 3×3 for energies, which are extrapolated from a Gaussian smearing of 0.2 eV. Each energy had a search for lower electronic states. rev-vdW-DF2's also tested for a magnet, and the other methods have spin only where it found one. Free molecules and solids were relaxed in rev-vdW-DF2 too, in cells and meshes of their own, and each method has one cutoff for them and the slab. Atoms count as bonded within 1.22 times the sum of their covalent radii plus 0.1 Å, and hollows of different stacking aren't told apart. Wavenumbers are with the slab held still, so by the reduced mass the stretch of a bond to one of its atoms is too low, by up to about half where that atom is much the lighter.", "search": "The learned potential PET-MAD relaxed 40 starts, which were made by docking it at random sites. It then tried 16 changes to the lowest. Another learned potential relaxed 96 more starts. DFT relaxed 5 of the proposed structures.", "known_errors": ["Against 9 binding energies of H, O and small molecules on Ru, Rh and Ir, derived from measurements, the mean absolute error was 0.33 eV (29% of the mean size) in rev-vdW-DF2, 0.49 (43%) in r²SCAN+rVV10, 0.33 (29%) in optB88-vdW and 0.29 (25%) in RPBE. In rev-vdW-DF2, all of them were too strong. RPBE's error is mostly that of NH₃ and two alkanes, which it binds too weakly or not at all. In rev-vdW-DF2, 7 differences between them of over 0.2 eV (0.61 on average) were 25% off, and 100% had the right sign. So rev-vdW-DF2 missed our pass mark (0.2 eV and 25%, with differences under 50% off and 85% right in sign). Trends between faces are barely tested. No measured case had a halogen, a precursor or a large ligand, or was on Mo or a compound.", "A random 75 early fragments were searched again, about three times as hard and from another seed. In rev-vdW-DF2 that found a state over 0.1 eV lower (3% of a mean formation energy) in 6 of them, by at most 0.8 eV. The larger ones among them had had about 50 to 65 starts on PET-MAD, where later ones have 112."], "adsorption_energy_eV": {"reaction": "C2H6(g) → C2H6*", "rev-vdW-DF2": -0.38, "r²SCAN+rVV10": -0.48, "optB88-vdW": -0.4, "RPBE": 0.08, "range": "0.56 eV, 167% of their mean size (0.10 eV without RPBE)", "signs": "differ, but only by RPBE's"}, "formation_energy_eV": {"reaction": "2 CH4(g) → C2H6* + H2(g)", "rev-vdW-DF2": 0.34, "r²SCAN+rVV10": 0.32, "optB88-vdW": 0.31, "RPBE": 0.9, "range": "0.59 eV, 126% of their mean size (0.03 eV without RPBE)", "signs": "agree"}, "desorption": {"about": "Whole, by detailed balance with an ideal gas, assuming that every collision sticks with no barrier, on 15 sites a nm². It may react sooner. The adsorbate's atoms vibrate harmonically on a rigid slab, with imaginary modes and those under 50 cm⁻¹ raised to that, which understates the entropy of what is loosely bound.", "°C": [200, 300, 400], "rev-vdW-DF2_zero_point_change_on_adsorbing_eV": 0.01, "free_energy_of_adsorption_at_10_Pa_eV": {"rev-vdW-DF2": [0.65, 0.85, 1.06], "r²SCAN+rVV10": [0.54, 0.75, 0.95], "optB88-vdW": [0.62, 0.83, 1.03]}, "log10_rate_constant_per_s": {"rev-vdW-DF2": [11.1, 11.6, 12.0], "r²SCAN+rVV10": [9.9, 10.7, 11.2], "optB88-vdW": [10.8, 11.4, 11.8], "range": [1.2, 0.9, 0.8]}, "unbound_at_this_structure_or_too_weakly_bound_for_a_rate_in": ["RPBE"]}, "in_rev-vdW-DF2": {"bonded": "H to 1 Ni", "bonds_to_the_slab_Å": {"H7–Ni(s)": [1.82]}, "own_bonds_Å": {"C1–H2": 1.1, "C1–H3": 1.1, "C1–H4": 1.1, "C1–C5": 1.52, "C5–H6": 1.1, "C5–H7": 1.13, "C5–H8": 1.1}, "bader_charge_e": 0.01, "bader_charges_e": {"C1": 0.04, "H2": 0.0, "H3": -0.0, "H4": -0.0, "C5": -0.01, "H6": 0.01, "H7": -0.05, "H8": 0.02}, "work_function_eV": {"clean": 4.95, "with_it": 4.51}, "d_band_centre_of_the_bonded_atoms_when_clean_eV": -1.33, "largest_move_of_a_slab_atom_Å": 0.06, "wavenumbers_cm-1": "18 57 80 99 122 193 412 763 825 986 1130 1186 1295 1368 1419 1443 1447 1502 2588 2943 2962 2993 3011 3016", "poses_and_their_eV_above_it_on_the_structures_mesh": [["H to 1 Ni", 0.0], ["no bond to the slab", 0.13]], "structure_Å": "C1 0.00 0.00 3.08; H2 -0.71 -0.33 2.31; H3 -0.32 0.99 3.43; H4 -0.08 -0.70 3.93; C5 1.43 0.04 2.55; H6 1.75 -0.94 2.15; H7 1.53 0.86 1.79; H8 2.16 0.33 3.31; Ni(s) 1.67 0.29 0.06"}, "run_times": ["a search for a fragment's poses with the learned potential PET-MAD (80 atoms): 222 s on 16 vCPUs (AMD EPYC).", "relaxations with a learned potential, and not DFT (80 atoms): 17 s on one shared H100.", "rev-vdW-DF2 relaxation of a slab, 6 runs (72 to 80 atoms): 23 to 253 s each on 16 vCPUs (AMD EPYC).", "rev-vdW-DF2 single point on a slab, with a search for lower electronic states, 3 runs (72 to 80 atoms): 17 to 218 s each on 16 vCPUs (AMD EPYC).", "r²SCAN+rVV10 single point on a slab, with a search for lower electronic states, 2 runs (72 to 80 atoms): 100 to 121 s each on 16 vCPUs (AMD EPYC).", "optB88-vdW single point on a slab, with a search for lower electronic states, 2 runs (72 to 80 atoms): 37 to 65 s each on 16 vCPUs (AMD EPYC).", "RPBE single point on a slab, with a search for lower electronic states, 2 runs (72 to 80 atoms): 30 to 37 s each on 16 vCPUs (AMD EPYC).", "rev-vdW-DF2 force constants of an adsorbate by finite differences in the DFT code, 2 runs (80 atoms): 300 to 357 s each on 16 vCPUs (AMD EPYC)."]}